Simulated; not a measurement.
{"formula": "YVO4", "space_group": "P4/nbm", "property": "band gap under pressure", "method": {"name": "r²SCAN, from cells of slightly less and more volume with the shape and atoms relaxed, at 0 K", "program": "dft", "known_error": "In our tests of r²SCAN on nine mostly stiff crystals without moments, the gap's dE/d ln V was on average 1.0 eV from the measured one and its dE/dP 7 meV per GPa, though a soft crystal's error per GPa can be many times that."}, "notes": ["The remaining notes are on the crystal's structure and ground state.", "In our tests on thirteen oxides of pentavalent V, the gap in r²SCAN was from 13% narrower than the measured one to 30% wider, and more often wider."], "caution": "Some of these results are doubtful; see the notes after them.", "structure": {"origin_choice": 2, "cell": {"a": 5.442, "c": 4.735}, "sites": [["Y", "2a", 0.25, 0.25, 0], ["V", "2d", 0.75, 0.25, 0.5], ["O", "8m", 0.0795, 0.9205, 0.2618]], "relaxed_in": "r²SCAN", "starting_structure": "a calculated one from the Open Quantum Materials Database"}, "values": {"gap_slope_with_pressure_meV_per_GPa": 0.5, "gap_slope_with_log_volume_eV": -0.08, "least_direct_gap_slope_with_log_volume_eV": -0.08, "hydrostatic_bulk_modulus_GPa": 151}, "measured": ["Measured on YVO4 (I41/amd): bulk modulus 138 GPa.", "Measured on YVO4 (I41/amd): pressure slope of the gap 18.7 meV/GPa (by optical absorption, on a single crystal)."], "ground_state": {"method": "r²SCAN", "program": "dft", "energy_above_hull_meV_per_atom": 77, "band_gap_eV": 2.63, "magnetic_order": "none"}, "notes_on_the_results": {"notes": ["With 2% less and more volume (steps of 0.02 in ln V), and the shape and atoms relaxed, the pressure changes by +3.16 and −2.89 GPa, which is a bulk modulus of 151 GPa. Each 1% of volume changes a by 0.40% and c by 0.20%.", "The r²SCAN gap changes by +2 meV when squeezed and by −1 meV when stretched, so dE/d ln V is −0.08 eV and dE/dP is 0.5 meV per GPa.", "The gap stays direct, so the least direct gap has nearly the same slope.", "A slope of under 1 eV in the volume is within the method's error, so even its sign is unsure.", "The remaining notes are on the crystal's structure and ground state.", "The crystal's relaxation began in space group P2/c with 12 atoms in the primitive cell, and ended within 0.03 Å of the higher symmetry of space group P4/nbm.", "The crystal lies 77 meV per atom above another structure of this formula, a measured one (COD 9009764) in space group I4_1/amd."]}, "run_times": {"this_property": ["r²SCAN relaxation in a fixed cell, 5 runs (12 atoms, 250 k-points): from 4 s (1 step) to 8 s (4 steps) on 16 vCPUs, summing to 29 s.", "r²SCAN single point with band energies, 3 runs (12 atoms, 72 k-points, bands at 24 k-points): 6 to 10 s each on 4 vCPUs (Intel Xeon), summing to 23 s.", "Together these used 9.3 vCPU-minutes."]}}